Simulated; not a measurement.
{"formula": "Hf2C", "space_group": "P-3m1", "property": "Bader charges", "method": {"name": "r²SCAN, with Bader's analysis of the density", "program": "our DFT code", "known_error": "In our tests on over 100 crystals, our DFT code's and VASP's mean charges of an element differed by 0.01 e in the median, and by about 0.3 e at most, in perchlorates, where our DFT code's match a calculation with all the electrons."}, "notes": ["A Bader charge is not an oxidation state: in a salt it's usually smaller, and in an alloy it also counts how the atoms share the space.", "Our own script averages the atoms' charges, and gives any maximum of the density on a bond between two like atoms of a non-metal or metalloid to those atoms.", "Electrons between the atoms, as in an electride, count as an atom's unless the density has a maximum there.", "The values leave out spin–orbit coupling."], "structure": {"cell": {"a": 3.28, "c": 5.302}, "sites": [["Hf", "2d", "1/3", "2/3", 0.2374], ["C", "1a", 0, 0, 0]], "relaxed_in": "r²SCAN", "starting_structure": "a calculated one, made by putting other elements into a structure from the Materials Project or the Crystallography Open Database and relaxing it with the learned potential PET-OMat"}, "values": {"mean_charges_e": {"Hf": 1.13, "C": -2.26}, "mean_basin_volumes_Å3": {"Hf": 17.7, "C": 14.0}}, "ground_state": {"method": "r²SCAN", "program": "our DFT code", "energy_above_hull_meV_per_atom": 47, "magnetic_order": "none"}, "notes_on_the_results": {"notes": ["The remaining notes are on the crystal's structure and ground state.", "Another structure of this formula, one built by analogy with a form of Ti₂C, in space group Fd-3m, lies 39 meV per atom below the crystal."]}, "run_times": {"this_property": ["Our DFT code, r²SCAN single point with Bader charges (3 atoms, 5,200 k-points): 20 s on 4 vCPUs (AMD EPYC)."]}}